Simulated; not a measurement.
{"formula": "NaCl", "space_group": "Fm-3m", "property": "the elastic constants, and the bulk, shear and Young's moduli", "method": {"name": "small strains, starting from the crystal as relaxed in SCAN", "program": "VASP 6.6.1", "run_in": "SCAN", "as_run": ["VASP strained the relaxed crystal, in SCAN."], "in_general": "The cell is strained slightly along each independent direction, its atoms are relaxed, and the elastic constants are read from the stresses, in the ground state's own method and magnetic order. The moduli are Hill's means for a dense polycrystal at 0 K. They say how a perfect crystal gives at first, and nothing of when it yields or breaks. Our DFT code, VASP or ABINIT gives the forces and stresses, and our own scripts fit the constants to them. Outside our DFT code they also relax the atoms, and they correct VASP's stress for its cutoff."}, "notes": ["VASP strained the relaxed crystal, in SCAN."], "structure": {"cell": {"a": 5.564}, "sites": [["Na", "4a", 0, 0, 0], ["Cl", "4b", 0.5, 0.5, 0.5]], "relaxed_in": "SCAN", "starting_structure": "a measured one from the Crystallography Open Database"}, "values": {"bulk_modulus_in_GPa": 31, "shear_modulus_in_GPa": 19, "Young's_modulus_in_GPa": 47}, "notes_on_the_results": {"notes": ["Elastic constants in GPa (atoms relaxed under strains of about 1%): C₁₁ = 67.7, C₁₂ = 12.4, C₄₄ = 14.6.", "A polycrystal, by Hill's mean: bulk modulus 30.8 GPa, shear modulus 18.9 GPa, Young's modulus 47.0 GPa, Poisson's ratio 0.25."]}, "run_times": {"this_calculation": ["The learned potential PET-OMat, finite-difference Hessian to precondition DFT's relaxation, 2 runs (2 atoms): 1 s each on 4 vCPUs (AMD EPYC).", "VASP, SCAN relaxation in a fixed cell for the elastic constants, 2 runs (2 atoms, 432 k-points, 1 step): 44 s each on 4 vCPUs (AMD EPYC).", "Together these used 6.0 vCPU-minutes."]}}